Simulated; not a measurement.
{"formula": "Hf4Bi2AsP", "space_group": "P-3m1", "property": "relaxed structure and formation energy", "method": {"name": "r²SCAN", "program": "dft", "known_error": "On compounds other than oxides and halides in our tests, it missed measured formation enthalpies by 0.06 eV per atom and volumes by 1.6% on average. Its competing phases and elements may have used any of our builds. Put on one zero, their energies agreed within 0.13 meV per atom in nine of ten, but about one magnetic run in fifty ended in another state."}, "notes": ["A learned potential took the relaxation's first steps, and DFT finished it. No distortion of lower symmetry was looked for, except any that an order of spins or orbitals brings, so the crystal may be unstable against one.", "The hull is built from a list of measured and predicted phases of these elements, in the same method. Most of those were relaxed by a learned potential and then loosely by DFT, which in a few left the potential's cell as it was.", "In our tests the cohesive energies of 22 transition metals missed by 0.4 eV per atom on average, and a compound carries its elements' errors in proportion.", "Without spin–orbit coupling, which lowers free atoms of Tl, Pb, Bi and Po, the cohesive energy is too high.", "The states at the Fermi level are averaged over about 0.1 eV.", "A label such as Hf1 counts that element's sites, in the structure's order.", "Our list of phases has no other structure of this formula, so none was compared."], "structure": {"cell": {"a": 3.885, "c": 13.354}, "sites": [["Hf", "2d", "1/3", "2/3", 0.1055], ["Hf", "2d", "1/3", "2/3", 0.4042], ["Bi", "2d", "1/3", "2/3", 0.7465], ["As", "1a", 0, 0, 0], ["P", "1b", 0, 0, 0.5]], "relaxed_in": "r²SCAN", "before_relaxation": {"source": "a calculated one from the Open Quantum Materials Database", "space_group": "P-3m1", "cell": {"a": 3.888, "c": 13.469}, "sites": [["Hf", "2d", "1/3", "2/3", 0.1052], ["Hf", "2d", "1/3", "2/3", 0.4049], ["Bi", "2d", "1/3", "2/3", 0.7462], ["As", "1a", 0, 0, 0], ["P", "1b", 0, 0, 0.5]]}}, "values": {"formation_energy_eV_per_atom": -0.819, "energy_above_hull_meV_per_atom": 2, "cohesive_energy_eV_per_atom": 5.35, "band_gap_eV": 0.0, "states_at_fermi_level_per_eV_per_atom": 0.25, "unenhanced_sommerfeld_coefficient_mJ_per_K2_per_mol_of_atoms": 0.59, "density_g_per_cm3": 11.77, "volume_Å3_per_atom": 21.82, "magnetic_order": "none", "formation_energy_with_spin_orbit_eV_per_atom": -0.81, "band_gap_with_spin_orbit_eV": 0.0, "states_at_fermi_level_with_spin_orbit_per_eV_per_atom": 0.22, "dimensions_of_bonding": 3, "is_polar": false, "nearest_neighbours_Å": {"Hf–P": 2.58, "Hf–As": 2.65, "Hf–Bi": 2.99}, "neighbours": {"Hf1": "3 As at 2.65 Å, 3 Bi at 2.99 Å and 3 Hf at 3.60 Å", "Hf2": "3 P at 2.58 Å, 3 Bi at 3.01 Å and 3 Hf at 3.40 Å", "Bi": "6 Hf (3 at 2.99 and 3 at 3.01 Å) [trigonal prism]", "As": "6 Hf at 2.65 Å [AsHf₆ octahedron, angles 86 to 94°]", "P": "6 Hf at 2.58 Å [PHf₆ octahedron, angles 82 to 98°]"}, "shortest_distances_of_other_pairs_Å": {"Bi–Bi": 3.89}, "lowest_mixture_of_other_formulas": [{"formula": "Hf2BiAs", "space_group": "P6_3/mmc", "share_of_atoms": 0.5, "formation_energy_eV_per_atom": -0.728, "structure_is_from": "OQMD"}, {"formula": "Hf2BiP", "space_group": "P6_3/mmc", "share_of_atoms": 0.5, "formation_energy_eV_per_atom": -0.914, "structure_is_by_analogy": true}], "energy_above_that_mixture_meV_per_atom": 2}, "notes_on_the_results": {"notes": ["The values with spin–orbit coupling rest on a further run, with no atom moved. All the others leave it out. The coupling's change in the states at the Fermi level is only rough, above all near a band's edge, since its tetrahedra aren't corrected for the bands' curvature.", "Through its 3 As, Hf1 shares edges with 3 Hf, and corners with 9 Hf (Hf–As–Hf 94 to 180°). Through its 3 P, Hf2 shares edges with 3 Hf, and corners with 9 Hf (Hf–P–Hf 98 to 180°). That count leaves out Bi.", "The formation energy is relative to hcp Hf, rhombohedral Bi, black As (not its usual form) and black P (measured enthalpies usually start from red P or else from white P, which lies higher).", "The relaxed crystal is itself among the listed phases, one from OQMD.", "No lower state came from starting with parallel spins.", "It has no gap, as the valence and conduction bands overlap, by at least 0.66 eV.", "With spin–orbit coupling it has no gap, as the valence and conduction bands overlap by at least 0.42 eV. Without it there is none, as they overlap by at least 0.66 eV. The two overlaps come from different k-points, so a change in them needn't all be the coupling's."]}, "run_times": {"relaxation_and_ground_state": ["The learned potential PET-MAD, first guess at the structure, which DFT may not use (8 atoms): 14 s on 4 vCPUs (AMD EPYC).", "r²SCAN single point, 5 runs (8 atoms): from 10 s (225 k-points, light settings) to 29 s (676 k-points) on 4 vCPUs (AMD EPYC), summing to 86 s.", "r²SCAN relaxation (8 atoms, 225 k-points, 5 steps): 25 s on 4 vCPUs (AMD EPYC).", "r²SCAN relaxation (8 atoms, 676 k-points, 4 steps): 12 s on 16 vCPUs (AMD EPYC).", "r²SCAN single point with band energies, 2 runs (8 atoms, 300 k-points): 13 s (bands at 178 k-points) and 16 s (bands at 523 k-points) on 16 vCPUs (AMD EPYC).", "r²SCAN single point with band energies, 2 runs (8 atoms, 300 k-points): 17 s (bands at 33 k-points) and 19 s (bands at 42 k-points) on 4 vCPUs (AMD EPYC).", "r²SCAN single point with density of states (8 atoms, 144 k-points, 1,152-point k-mesh for the density of states): 27 s on 4 vCPUs (AMD EPYC).", "r²SCAN+SOC single point with density of states (8 atoms, 144 k-points, 1,152-point k-mesh for the density of states): 24 s on 16 vCPUs (AMD EPYC).", "r²SCAN+SOC single point with band energies (8 atoms, 144 k-points, bands at 12 k-points): 11 s on 16 vCPUs (AMD EPYC).", "Together these used 33 vCPU-minutes."]}}